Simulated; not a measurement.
{"formula": "Ag3SbF12", "space_group": "P-1", "property": "electric field gradients and quadrupole couplings", "method": {"name": "r²SCAN", "program": "dft", "known_error": "In our tests on 74 crystals, none a known magnet or with a U, 83 quadrupole couplings lay typically 10% from the measured ones, but small ones can be far off, and in four salts with nearly degenerate d orbitals Fe's Mössbauer splittings were mostly 1.6 to 3 times too large."}, "notes": ["The gradients are for atoms at rest. Vzz is the tensor's principal value of largest size. A coupling is the size of eQVzz/h, for the isotope's tabulated quadrupole moment Q (Stone, IAEA, INDC(NDS)-0833, 2021). A site's number counts its element's sites in the structure's order.", "Spin–orbit coupling is left out, which can move the gradients at and beside Sb. In our tests it moved some heavy elements' by next to nothing, and Bi's in Bi₂Se₃ by over half.", "The gradients are those of the magnetic state, whose order, uneven filling of the orbitals or slight distortion can give a site a gradient or an asymmetry that the structure's symmetry forbids. Where it makes a site's atoms differ, the largest is given. An NQR line leaves out the hyperfine field of that order, which would split it.", "The remaining notes are on the crystal's structure and ground state.", "r²SCAN can choose the wrong magnetic order, or give one to a crystal that really has none."], "caution": "Some of these results are doubtful; see the notes after them.", "values": {"sites": {"Ag1": {"Vzz_1e21_V_per_m2": -18.4, "asymmetry": 0.91}, "Ag2": {"Vzz_1e21_V_per_m2": 13.5, "asymmetry": 0.28}, "Ag3": {"Vzz_1e21_V_per_m2": -20.3, "asymmetry": 0.13}, "Sb": {"Vzz_1e21_V_per_m2": -5.61, "asymmetry": 0.53, "Vzz_axis": "towards a neighbouring F", "isotope": "121Sb", "quadrupole_coupling_size_MHz": 73.7, "highest_NQR_line_MHz": 21.1}, "F1": {"Vzz_1e21_V_per_m2": 23.2, "asymmetry": 0.14}, "F2": {"Vzz_1e21_V_per_m2": 20.8, "asymmetry": 0.34}, "F3": {"Vzz_1e21_V_per_m2": 15.9, "asymmetry": 0.13}, "F4": {"Vzz_1e21_V_per_m2": 23.6, "asymmetry": 0.14}, "F5": {"Vzz_1e21_V_per_m2": 16.0, "asymmetry": 0.11}, "F6": {"Vzz_1e21_V_per_m2": 15.1, "asymmetry": 0.24}}}, "structure": {"cell": {"a": 5.321, "b": 5.751, "c": 7.857, "alpha": 80.23, "beta": 84.71, "gamma": 87.17}, "sites": [["Ag", "1a", 0, 0, 0], ["Ag", "1b", 0, 0, 0.5], ["Ag", "1e", 0.5, 0.5, 0], ["Sb", "1h", 0.5, 0.5, 0.5], ["F", "2i", 0.1045, 0.0048, 0.7432], ["F", "2i", 0.186, 0.6654, 0.0718], ["F", "2i", 0.2332, 0.3583, 0.414], ["F", "2i", 0.336, 0.2019, 0.0571], ["F", "2i", 0.2991, 0.5129, 0.708], ["F", "2i", 0.3686, 0.8062, 0.4087]], "relaxed_in": "r²SCAN", "starting_structure": "a guess, made by putting other elements into another crystal's structure, and relaxing or resizing it with learned potentials"}, "ground_state": {"method": "r²SCAN", "program": "dft", "energy_above_hull_meV_per_atom": 2, "magnetic_order": "ferrimagnetic"}, "notes_on_the_results": {"notes": ["By Löwdin's projections, Sb's p orbital along the axis of Vzz holds 0.49 electrons, and the two across it 0.49 each on average. These counts move charge from anions to cations, so they compare only between sites with like neighbours, and to about 0.03 electron. In our tests an imbalance of under 0.2 electron followed the gradient poorly.", "Where the asymmetry is near 1, Vzz's sign and axis say little.", "The remaining notes are on the crystal's structure and ground state.", "Its opposed Ag moments are equal, as in an antiferromagnet, and it counts as ferrimagnetic only because no symmetry relates their sites.", "Without a U, the gap in r²SCAN of a compound with moments on an open d shell can be several times too narrow."]}, "run_times": {"this_property": ["r²SCAN single point with electric field gradients (16 atoms, 168 k-points, spin-polarised): 39 s on 16 vCPUs (AMD EPYC).", "r²SCAN single point (16 atoms, 168 k-points, spin-polarised): 51 s on 16 vCPUs (AMD EPYC).", "Together these used 24 vCPU-minutes."]}}